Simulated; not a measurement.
{"formula": "MgAu2HF11", "space_group": "P2_1/c", "property": "point defect", "of": {"defect": "F vacancy", "site": ["F", "4e", -0.0216, 0.1499, 0.5317]}, "method": {"name": "r²SCAN+rVV10 supercell at one k-point, searched from several starting structures in PBEsol, corrected for its size, and set against HSE06's band edges", "program": "VASP 6.6.1, with our DFT code for the band edges and the permittivity, and pydefect 0.10.1 for the correction", "known_error": "Seven anion vacancies' levels were 0.6 eV from measured ones on average; formation energies were 0.5 eV off for Schottky and Frenkel pairs, nearly all in halides, and a like calculation of neutral oxygen vacancies was 0.8 eV off."}, "notes": ["Only the nearest neighbours are listed, so longer bonds may be left out.", "The remaining notes are on the crystal's structure and ground state.", "In our tests on compounds of Rh, Ir, Pd, Pt or Au with oxygen or a halogen, the gap in r²SCAN+rVV10 was typically 30 to 50% narrower than HSE06's, which may itself be too wide.", "With spin–orbit coupling a gap in r²SCAN+rVV10 is usually too narrow, so it needn't be nearer the real one than the gap without."], "caution": "Some of these results are doubtful; see the notes after them.", "structure": {"cell": {"a": 5.28, "b": 15.342, "c": 10.131, "beta": 90.61}, "sites": [["Mg", "4e", 0.0271, 0.2319, 0.1062], ["Au", "4e", 0.2695, 0.0228, 0.2447], ["Au", "4e", 0.4737, 0.7178, 0.6426], ["H", "4e", 0.0157, 0.5916, 0.9288], ["F", "4e", -0.0216, 0.1499, 0.5317], ["F", "4e", 0.0075, 0.5072, 0.8699], ["F", "4e", 0.0437, 0.11, 0.1716], ["F", "4e", 0.1577, 0.7399, 0.7306], ["F", "4e", 0.1334, 0.562, 0.6268], ["F", "4e", 0.2144, 0.1948, 0.9479], ["F", "4e", 0.2959, 0.702, 0.4779], ["F", "4e", 0.3445, 0.2326, 0.6921], ["F", "4e", 0.407, 0.1076, 0.3642], ["F", "4e", 0.4789, 0.5523, 0.3777], ["F", "4e", 0.4794, 0.5648, 0.8179]], "relaxed_in": "r²SCAN+rVV10", "starting_structure": "a calculated one from the Materials Project"}, "values": {"stable_charges": null, "transition_levels": null, "formation_energy_with_fermi_level_at_valence_band_top_eV": null, "formation_energy_with_fermi_level_in_mid_gap_eV": null}, "ground_state": {"method": "r²SCAN+rVV10", "program": "our DFT code", "energy_above_hull_meV_per_atom": 5, "magnetic_order": "none"}, "notes_on_the_results": {"notes": ["Charges from +3 to −1 were calculated, in a supercell of 120 atoms whose images lie 10.6 Å apart. There, at one mean-value k-point, away from Γ, VASP relaxed ten defect structures with PBEsol, and then, with r²SCAN+rVV10, the best at each charge that the defect held. A relaxation stops, often at its first step in the second functional, once it is predicted to gain under 4 meV more in the first or 8 meV in the second, and that gain is counted. One that runs out of steps may have up to 50 meV left. The size correction (after Kumagai and Oba) uses a static permittivity taken as 3.8 to 4.5 by axis. In our DFT code's perturbation theory with r²SCAN a polar vibration is too near zero in frequency to fix the permittivity, and that vibration is taken as real and very soft. Of three sites it is on the one that is lowest at a charge of +1, by 0.73 and 1.24 eV in PBEsol. Its other charges were started only there, and on another site its levels may differ. Of the eleven sites that F has, only three were calculated.", "The band edges are HSE06's, by our DFT code, 4.1 eV apart. Aligned by the mean electrostatic potential, HSE06's valence-band top lies 1.13 eV below r²SCAN+rVV10's, and its conduction-band bottom 0.55 eV above r²SCAN+rVV10's, whose gap is 2.38 eV with the supercell's settings. These values leave out spin–orbit coupling, which narrows the ground state's gap by 0.12 eV. Unless it is said below, a deep level stays put while those edges move, so its depth changes by that edge's shift.", "The defect's levels aren't settled, since at a charge of 0 and −1 a run didn't finish or didn't settle, and at a charge of +3 and +2 the whole cell rearranged. Started from the same rearrangement, the perfect supercell gains nothing that matters in PBEsol, so the rearrangement is the defect's own, and reaches too far for this cell.", "The study goes on without counting those runs of the defect, so none of the numbers below is settled. That leaves no calculated state at a charge of +3, +2 and −1, though one there may be stable. It may lie far lower, so any formation energy below may be far too high, and any charge beyond those that were calculated is a guess. The perfect crystal itself may gain by the distortion that one of the defect's states sets off. As the Fermi level rises through the gap, the defect's charge goes from +1 to 0. (+1/0) lies 2.44 eV above the valence-band top and 1.63 eV below the conduction-band bottom: its electron traps itself on a single Au (one with 4 F neighbours). That comes from the closed shell's own orbital, counted from the band edge, which avoids the self-interaction that spreads such a carrier. This level moves with that edge, so HSE06's shift is no part of its depth.", "At a charge of +1, one H atom nearby moves 1.6 Å, and then has 1 F at 0.96 Å, while one other H atom moves 1.4 Å away from the site, and one F and one H have formed a bond of 1.10 Å. At a charge of 0 the defect has the trapped electron. 56% of its orbital is on one Au, with 41% in all on four F nearby. The Au's 4 bonds to F, of 1.94 Å, lengthen by 0.12 Å.", "Formation energy, not settled: 1.60 eV with the Fermi level in mid-gap (−0.43 eV at the valence-band top and 2.00 eV at the conduction-band bottom), with a chemical potential, counted from the element at 0 K, of −0.74 eV for F, in equilibrium with solid MgAu₂F₁₂ (structure by analogy) and solid MgAu₂F₈ from the Materials Project. By these energies the crystal can't form from F₂ and H₂ at 1000 K and 1 bar (−1.09 eV for F and −0.71 eV for H), so, of the growths that its competing phases allow, the one that needs the least of those gases is taken, whether or not it is the best. Where the energy is below zero, the defect would form until it had moved the Fermi level. These energies put the crystal 5 meV per atom above its competing phases of other formulas, which is within the functional's error, so it is taken as level with them, which narrows the chemical potentials' range or fixes them.", "At a charge of 0 the defect can capture a hole from the valence-band top, which frees 2.44 eV. Its luminescence isn't settled, since its levels aren't, so these numbers are only for information. The atoms then move, by 4.3 amu^½ Å in mass-weighted distance, and give 1.02 eV to phonons, so the emission peaks at 1.42 eV. Of that relaxation, 0.19 eV is the correction for the cell's size, mostly for the ions' polarisation beyond it. The motion and its forces are only those within the cell. By the forces that set off that motion, the phonons' mean energy is 69 meV, and so the Huang–Rhys factor is 15. That makes the band 0.63 eV wide at half its height in the cold, and 0.67 eV at 300 K. The two states' parabolas cross 0.49 eV up, which is the classical barrier to capture without light. Any error in HSE06's gap passes into these energies.", "At a charge of +3, +2, 0 and −1 at least one starting structure didn't settle, or rearranged the whole cell, and is left out. Not every starting structure settled in the search for a distortion that traps an electron at a charge of +1, so a lower state at a charge of 0 may have been missed.", "These further numbers aren't settled. At a charge of 0 the search for a trapped electron found one that is bound by 2.33 eV, but its level reached the gap's other edge, where this method can't follow it. The distortion that traps the electron costs 0.70 eV, so that its light would peak at 1.02 eV.", "The remaining notes are on the crystal's structure and ground state.", "The ground state's band edges weren't searched for again with spin–orbit coupling, so its gap with that may be too wide."]}, "run_times": {"this_property": ["Our DFT code, r²SCAN single point, 2 runs (60 atoms): 14 s (12 k-points) and 25 s (48 k-points) on 16 vCPUs (AMD EPYC).", "Our DFT code, r²SCAN single point with band energies, 3 runs (60 atoms): from 19 s (24 k-points, bands at 4 k-points) to 38 s (12 k-points, bands at 48 k-points) on 16 vCPUs (AMD EPYC), summing to 90 s.", "Our DFT code, HSE06 single point with band energies (60 atoms, 12 k-points, bands at 1 k-point): 5.6 min on 32 vCPUs (AMD EPYC).", "Our DFT code, r²SCAN DFPT Γ-point phonons, permittivity and Born charges with their ground state (60 atoms, 20 k-points, further k-points of its own for the field's response): 9.1 min on 16 vCPUs (AMD EPYC).", "pydefect, finite-size charge corrections, 16 runs: 2 to 5 s each on 4 vCPUs, summing to 50 s.", "Its runs, timed or not, include those on the perfect crystal, and any on an element, but not those behind its hull of competing phases."]}}